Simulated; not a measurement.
{"fragment": "CH3NC(CH2)N", "formula": "C3H5N2", "face": "RuAl(100)", "about": "Part of a network of reactions for the thermal atomic layer deposition of RuAl on itself. The slab was cut from the crystal at rev-vdW-DF2's lattice (a = 2.993 Å), and is 8.8 Å thick, with its lowest 57% of atoms held and Al outermost. In rev-vdW-DF2 it had the lowest surface energy of 8 endings of 5 low-index faces that aren't polar, each in its smallest cell, at chemical potentials midway between those of the film's equilibria with its two neighbouring solids. In rev-vdW-DF2's tests of this slab with Cl, CO and an adatom, a finer k-mesh than the energies' moved an energy of adsorption by up to 0.02 eV (0.9%), a wider cell (where the site was the same) by 0.02 eV (0.9%), and more held layers by 0.02 eV (1.2%), where the percentages are of those energies' mean size.", "method": "Plane-wave PAW DFT. rev-vdW-DF2 made the structures and vibrations, from starts that learned potentials proposed, and r²SCAN+rVV10, optB88-vdW and RPBE are single points on those structures. optB88-vdW is close kin to rev-vdW-DF2, so their agreement shows little, and RPBE has no dispersion, so it binds large fragments too weakly. A star marks what is adsorbed. Each fragment is alone in its cell on a clean face, where a film that grows is crowded and rough. Energies are electronic, with no zero-point energy unless they say so. The slab is Al48Ru36, with its lowest 48 atoms held, in a cell of 1.07 nm² by 25 Å, with a dipole correction. Its k-mesh is 2×2 shifted for structures and 3×3 for energies, which are extrapolated from a Gaussian smearing of 0.2 eV. Each energy had a search for lower electronic states. rev-vdW-DF2's also tested for a magnet, and the other methods have spin only where it found one. Free molecules and solids were relaxed in rev-vdW-DF2 too, in cells and meshes of their own, and each method has one cutoff for them and the slab. Atoms count as bonded within 1.22 times the sum of their covalent radii plus 0.1 Å, and hollows of different stacking aren't told apart. Wavenumbers are with the slab held still, so by the reduced mass the stretch of a bond to one of its atoms is too low, by up to about half where that atom is much the lighter.", "search": "The learned potential PET-MAD relaxed 112 starts, which were made by docking it at random sites. It then tried 96 changes to the lowest. Another learned potential relaxed 144 more starts. DFT relaxed 3 of the proposed structures.", "known_errors": ["Against 9 binding energies of H, O and small molecules on Ru, Rh and Ir, derived from measurements, the mean absolute error was 0.33 eV (29% of the mean size) in rev-vdW-DF2, 0.49 (43%) in r²SCAN+rVV10, 0.33 (29%) in optB88-vdW and 0.29 (25%) in RPBE. In rev-vdW-DF2, all of them were too strong. RPBE's error is mostly that of NH₃ and two alkanes, which it binds too weakly or not at all. In rev-vdW-DF2, 7 differences between them of over 0.2 eV (0.61 on average) were 25% off, and 100% had the right sign. So rev-vdW-DF2 missed our pass mark (0.2 eV and 25%, with differences under 50% off and 85% right in sign). Trends between faces are barely tested. No measured case had a halogen, a precursor or a large ligand, or was on Mo or a compound.", "A random 75 early fragments were searched again, about three times as hard and from another seed. In rev-vdW-DF2 that found a state over 0.1 eV lower (3% of a mean formation energy) in 6 of them, by at most 0.8 eV. The larger ones among them had had about 50 to 65 starts on PET-MAD, where later ones have 112."], "first_starts_that_became_something_else_on_PET-MAD": {"CH3NCNCH2*": 1}, "formation_energy_eV": {"reaction": "3 CH4(g) + 2 NH3(g) → CH3NC(CH2)N* + 6.5 H2(g)", "rev-vdW-DF2": 1.91, "r²SCAN+rVV10": 2.5, "optB88-vdW": 1.7, "RPBE": 3.51, "range": "1.81 eV, 75% of their mean size (0.80 eV without RPBE)", "signs": "agree"}, "in_rev-vdW-DF2": {"bonded": "C to 1 Al; N to 2 Al; N to 1 Al", "bonds_to_the_slab_Å": {"C1–Al(s)": [2.16], "N5–Al(s)": [1.93, 1.93], "N6–Al(s)": [1.93]}, "own_bonds_Å": {"C1–C4": 1.44, "C4–N5": 1.38, "C4–N6": 1.36, "N6–C7": 1.46}, "bader_charge_e": -2.38, "bader_charges_e": {"C1": -0.49, "C4": 0.82, "N5": -1.68, "N6": -1.35, "C7": 0.33}, "work_function_eV": {"clean": 3.36, "with_it": 3.52}, "largest_move_of_a_slab_atom_Å": 0.21, "poses_and_their_eV_above_it_on_the_structures_mesh": [["C to 1 Al; N to 2 Al; N to 1 Al", 0.0], ["C to 1 Al; N to 2 Al; N to 1 Al", 0.44], ["N to 2 Al (×2)", 0.57]], "structure_Å": "C1 0.00 0.00 2.26; H2 -1.06 -0.15 2.49; H3 0.49 0.71 2.93; C4 0.75 -1.17 1.89; N5 0.13 -2.15 1.13; N6 2.11 -1.21 1.97; C7 2.77 -0.37 2.95; H8 3.83 -0.66 3.01; H9 2.74 0.72 2.70; H10 2.32 -0.50 3.95; Al(s) 0.08 0.62 0.19; Al(s) -1.49 -1.99 0.09; Al(s) 0.92 -3.57 0.10; Al(s) 2.68 -1.17 0.13"}, "run_times": ["a search for a fragment's poses with the learned potential PET-MAD (94 atoms): 464 s on 16 vCPUs (AMD EPYC).", "relaxations with a learned potential, and not DFT (94 atoms): 30 s on one shared H100.", "rev-vdW-DF2 relaxation of a slab, 4 runs (84 to 94 atoms): 28 to 221 s each on 16 vCPUs (AMD EPYC, Intel Xeon).", "rev-vdW-DF2 single point on a slab, with a search for lower electronic states, 3 runs (84 to 94 atoms): 19 to 337 s each on 16 vCPUs (AMD EPYC, Intel Xeon).", "r²SCAN+rVV10 single point on a slab, with a search for lower electronic states, 2 runs (84 to 94 atoms): 89 to 139 s each on 16 vCPUs (AMD EPYC).", "optB88-vdW single point on a slab, with a search for lower electronic states, 2 runs (84 to 94 atoms): 42 to 67 s each on 16 vCPUs (AMD EPYC, Intel Xeon).", "RPBE single point on a slab, with a search for lower electronic states, 2 runs (84 to 94 atoms): 21 to 36 s each on 16 vCPUs (AMD EPYC).", "rev-vdW-DF2 force constants of an adsorbate by finite differences in the DFT code, 2 runs (94 atoms): 997 to 1,111 s each on 16 vCPUs (Intel Xeon)."]}